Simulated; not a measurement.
{"formula": "Sb3SeI4Cl3", "space_group": "P3m1", "property": "orbital make-up of the electronic states", "method": {"name": "r²SCAN+rVV10, with Löwdin's projections of the states", "program": "our DFT code", "known_error": "In our tests on 61 crystals, our DFT code and VASP agreed within 0.05 eV on a centre and 1 point on a share nine times in ten, but another choice of orbitals often changes a share by 10 to 60% of itself, and typically moves a centre by 0.1 eV, or by 0.3 for an early metal's d and 0.7 for a metal's p."}, "notes": ["Our DFT code projects the states on free atoms' orbitals, made orthogonal by Löwdin's method, and our own script averages over energy, so counts and shares are approximate.", "A shell's centre is the mean energy of the middle 80% of its filled states, over all its element's atoms, and its marks are the means around their 10% and 90% points. Its count includes its share of the bonds, so a formally empty shell has one too.", "Energies are from the valence-band top, and states are counted down to −17 eV. A shell may have gaps between its marks, so its centre is a mean and needn't be a level. Weight in a distant band can pull a mark far out, and the centre too.", "The shares of the highest filled and the lowest empty state are means over any states that are degenerate with them. Those within 0.3 eV can differ, since a flatter band nearby can outweigh that state.", "The rest of the states lies in shells that aren't named, such as most elements' outer s, or in no orbital, as between the atoms.", "These states are calculated without spin–orbit coupling, which would split I 5p, Sb 5p and Se 4p.", "The remaining notes are on the crystal's structure and ground state.", "The gap of a halide in r²SCAN+rVV10 is typically 25 to 35% too narrow, by our tests.", "With spin–orbit coupling a gap in r²SCAN+rVV10 is usually too narrow, so it needn't be nearer the real one than the gap without."], "structure": {"cell": {"a": 8.276, "c": 6.651}, "sites": [["Sb", "3d", 0.1574, 0.8426, 0], ["Se", "1a", 0, 0, 0.2402], ["I", "1b", "1/3", "2/3", 0.7081], ["I", "3d", 0.5075, 0.4925, 0.2541], ["Cl", "3d", 0.8496, 0.1504, 0.7676]], "relaxed_in": "r²SCAN+rVV10", "starting_structure": "a calculated one from the Open Quantum Materials Database"}, "values": {"filled_shells": {"Sb 5s": {"electrons_per_atom": 2.0, "centre_eV": -7.9, "lower_mark_eV": -11.8, "upper_mark_eV": -0.5}, "Sb 5p": {"electrons_per_atom": 2.3, "centre_eV": null, "lower_mark_eV": null, "upper_mark_eV": -2.1}, "Se 4p": {"electrons_per_atom": 4.4, "centre_eV": -2.24, "lower_mark_eV": -5.6, "upper_mark_eV": -0.3}, "I 5p": {"electrons_per_atom": 5.2, "centre_eV": -1.76, "lower_mark_eV": -3.9, "upper_mark_eV": -0.4}, "Cl 3p": {"electrons_per_atom": 5.4, "centre_eV": -2.89, "lower_mark_eV": -4.7, "upper_mark_eV": -1.4}}, "shares_within_0.3_eV_of_the_valence_band_top_percent": {"I 5p": 54, "Se 4p": 17, "Sb 5s": 15, "Cl 3p": 12, "Sb 5p": 2, "the rest": 1}, "shares_within_0.3_eV_of_the_conduction_band_bottom_percent": {"Sb 5p": 65, "I 5p": 13, "Cl 3p": 5, "Se 4p": 4, "the rest": 12}, "shares_of_the_highest_filled_state_percent": {"I 5p": 55, "Se 4p": 18, "Sb 5s": 15, "Cl 3p": 10, "Sb 5p": 1, "the rest": 1}, "shares_of_the_lowest_empty_state_percent": {"Sb 5p": 68, "I 5p": 11, "Cl 3p": 6, "Se 4p": 1, "the rest": 14}}, "ground_state": {"method": "r²SCAN+rVV10", "program": "our DFT code", "energy_above_hull_meV_per_atom": 60, "magnetic_order": "none"}, "notes_on_the_results": {"notes": ["Part of Sb 5p lies far down, among the s bands, which pull its lower mark down to −11.5 eV, and can pull its centre too, which comes out at −4.30 eV, so neither is given as a value."]}, "run_times": {"this_property": ["Our DFT code, r²SCAN+rVV10 single point with density of states (11 atoms, 4×4×4 k-mesh, 576-point k-mesh for the density of states): 58 s on 16 vCPUs (Intel Xeon)."]}}